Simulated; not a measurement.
{"formula": "YZn4", "space_group": "I4/mmm", "property": "orbital make-up of the electronic states", "method": {"name": "r²SCAN, with Löwdin's projections of the states", "program": "our DFT code", "known_error": "In our tests on 61 crystals, our DFT code and VASP agreed within 0.05 eV on a centre and 1 point on a share nine times in ten, but another choice of orbitals often changes a share by 10 to 60% of itself, and typically moves a centre by 0.1 eV, or by 0.3 for an early metal's d and 0.7 for a metal's p."}, "notes": ["Our DFT code projects the states on free atoms' orbitals, made orthogonal by Löwdin's method, and our own script averages over energy, so counts and shares are approximate.", "A shell's centre is the mean energy of the middle 80% of its filled states, over all its element's atoms, and its marks are the means around their 10% and 90% points. Its count includes its share of the bonds, so a formally empty shell has one too.", "In our tests against measurement (in arXiv:1505.05245 and arXiv:2007.11150), r²SCAN put the d states of Zn and Cd 1.6 to 3.2 eV too high.", "Energies are from the Fermi level, and states are counted down to −17 eV. A shell may have gaps between its marks, so its centre is a mean and needn't be a level. Weight in a distant band can pull a mark far out, and the centre too.", "Densities of states are of both spins, and are converged to about 5%, except beside narrow peaks and in dips. Those at the Fermi level are averaged over about 0.1 eV, so beside a steep edge they take in its tail.", "The d shell of Y is wide enough to take in part of the neighbours' states, so its weight in the filled states and at the Fermi level can be too high."], "caution": "Some of these results are doubtful; see the notes after them.", "structure": {"cell": {"a": 6.144, "c": 4.549}, "sites": [["Y", "2a", 0, 0, 0], ["Zn", "8j", 0.1959, 0.5, 0]], "relaxed_in": "r²SCAN", "starting_structure": "a calculated one from the Alexandria database"}, "values": {"filled_shells": {"Y 4d": {"electrons_per_atom": 3.1, "centre_eV": -2.57, "lower_mark_eV": -6.6, "upper_mark_eV": -0.5}, "Zn 3d": {"electrons_per_atom": 10.0, "centre_eV": -7.86, "lower_mark_eV": -8.4, "upper_mark_eV": -7.4}}, "states_at_the_fermi_level_per_eV_per_atom": 0.23, "mean_states_per_eV_per_atom_in_ranges_from_the_fermi_level": {"−1.5 to 0 eV": 0.32, "−0.3 to 0 eV": 0.22, "0 to 0.3 eV": 0.25, "0 to 1.5 eV": 0.43}, "shares_at_the_fermi_level_percent": {"Y 4d": 49, "Zn 3d": 2, "the rest": 49}, "states_at_the_fermi_level_per_eV_per_atom_of_its_element": {"Y 4d": 0.56, "Zn 3d": 0.006}}, "ground_state": {"method": "r²SCAN", "program": "our DFT code", "energy_above_hull_meV_per_atom": 91, "magnetic_order": "none"}, "notes_on_the_results": {"notes": ["Within 1.5 eV of the Fermi level the density of states, per eV and atom and averaged over about 0.1 eV, is highest (0.63) at +0.80 eV. Within 1.5 eV of the Fermi level it is lowest (0.21) at −0.05 eV.", "The rest of the states lies in shells that aren't named, such as most elements' outer s, or in no orbital, as between the atoms. At the Fermi level it is so large that the named shells are a poor description. Most metals' empty p shells aren't projected on, so their neighbours' counts and shares take in part of that weight.", "The remaining notes are on the crystal's structure and ground state.", "Another structure of this formula, one built by analogy with a form of LaZn₄, in space group I4/mmm too but with its atoms arranged differently, lies 81 meV per atom below the crystal."]}, "run_times": {"this_property": ["Our DFT code, r²SCAN single point with density of states (5 atoms, 10×10×10 k-mesh, 18×18×18 k-mesh for the density of states): 13 s on 16 vCPUs (Intel Xeon)."]}}